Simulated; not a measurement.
{"formula": "Rb3U2PuS6", "space_group": "C2/m", "property": "relaxed structure and formation energy", "method": {"name": "r²SCAN+rVV10", "program": "dft", "known_error": "On compounds of Pa to Cm in our tests, with or without rVV10, it missed over 50 measured formation enthalpies by 0.07 to 0.08 eV per atom and 147 volumes by 2.2% on average."}, "notes": ["A learned potential took the relaxation's first steps, and DFT finished it. No distortion of lower symmetry was looked for, except any that an order of spins or orbitals brings, so the crystal may be unstable against one.", "The values with spin–orbit coupling rest on a further run, with no atom moved and the spins started along c. All the others leave it out. With Pa to Cm we haven't tested the coupling's effect on the formation energy against measurement, and it can differ much between functionals and between programs.", "The hull is built from a list of measured and predicted phases of these elements, in the same method. Most of those were relaxed by a learned potential and then loosely by DFT, which in a few left the potential's cell as it was.", "In our tests the cohesive energies of Th to Cm missed by up to 1 eV per atom.", "The density takes Pu's mass number as 244.", "A label such as Rb1 counts that element's sites, in the structure's order.", "The formation energy is relative to bcc Rb, α-U, distorted δ-Pu (not its usual form, antiferromagnetic in r²SCAN+rVV10, unlike the real metal) and orthorhombic S₈.", "Our list of phases has no other structure of this formula, so none was compared.", "A partly filled 5f shell has several states in r²SCAN, and a calculation can end in one that is up to 0.1 eV per atom above the lowest, with another gap and another ranking of the magnetic orders.", "The moments on uranium and plutonium are the spins alone, without the orbital moment, which opposes the spin and is usually as large or larger. The real moments on uranium and plutonium, and their order, may be quite different, or they may vanish. With five 5f electrons plutonium's real moment is about 1 μB at most, and with six it is zero, so a larger spin here doesn't mean a larger real moment.", "Uranium and plutonium have no stable isotopes, so this crystal is radioactive.", "r²SCAN+rVV10 can give a metal moments that are too large, or that the real one lacks, and can choose the wrong order."], "caution": "Some of these results are doubtful; see the notes after them.", "structure": {"cell": {"a": 7.154, "b": 12.448, "c": 8.011, "beta": 107.3}, "sites": [["Rb", "2a", 0, 0, 0], ["Rb", "4g", 0, 0.3347, 0], ["U", "4h", 0, 0.1668, 0.5], ["Pu", "2d", 0, 0.5, 0.5], ["S", "4i", 0.2313, 0, 0.6981], ["S", "8j", 0.2339, 0.3324, 0.6983]], "relaxed_in": "r²SCAN+rVV10", "before_relaxation": {"source": "a calculated one from the Alexandria database", "space_group": "C2/m", "cell": {"a": 7.148, "b": 12.382, "c": 8.063, "beta": 107.19}, "sites": [["Rb", "2a", 0, 0, 0], ["Rb", "4g", 0, 0.3349, 0], ["U", "4h", 0, 0.1668, 0.5], ["Pu", "2d", 0, 0.5, 0.5], ["S", "4i", 0.2223, 0, 0.6921], ["S", "8j", 0.2351, 0.3291, 0.6925]]}}, "values": {"formation_energy_eV_per_atom": -1.826, "energy_above_hull_meV_per_atom": 0, "cohesive_energy_eV_per_atom": 4.88, "band_gap_eV": 0.0, "states_at_fermi_level_per_eV_per_atom": 0.24, "unenhanced_sommerfeld_coefficient_mJ_per_K2_per_mol_of_atoms": 0.55, "density_g_per_cm3": 5.7, "volume_Å3_per_atom": 28.38, "magnetic_order": "ferromagnetic", "kind_of_order_is_decided_in_this_method": false, "net_moment_μB_per_formula_unit": 11.0, "formation_energy_with_spin_orbit_eV_per_atom": -1.803, "band_gap_with_spin_orbit_eV": 0.0, "states_at_fermi_level_with_spin_orbit_per_eV_per_atom": 0.23, "dimensions_of_bonding": 3, "is_polar": false, "nearest_neighbours_Å": {"U–S": 2.82, "Pu–S": 2.83, "Rb–S": 3.31}, "neighbours": {"Rb1": "6 S (2 at 3.31 and 4 at 3.33 Å) [RbS₆ octahedron, angles 77 to 103°]", "Rb2": "6 S (4 at 3.32 and 2 at 3.33 Å) [RbS₆ octahedron, angles 77 to 103°]", "U": "6 S (2 at 2.82 and 4 at 2.83 Å) [US₆ octahedron, angles 86 to 94°]", "Pu": "6 S (2 at 2.83 and 4 at 2.85 Å) [PuS₆ octahedron, angles 86 to 94°]", "S1": "2 U at 2.83 Å, 1 Pu at 2.83 Å and 3 Rb (1 at 3.31 and 2 at 3.32 Å)", "S2": "2 U at 2.82 and 2.83 Å, 1 Pu at 2.85 Å and 3 Rb (1 at 3.32 and 2 at 3.33 Å)"}, "lowest_mixture_of_other_formulas": [{"formula": "RbUS2", "space_group": "R-3m", "share_of_atoms": 0.5, "formation_energy_eV_per_atom": -1.752, "structure_is_from": "Alexandria"}, {"formula": "Rb3UPu2S6", "space_group": "C2/m", "share_of_atoms": 0.5, "formation_energy_eV_per_atom": -1.896, "structure_is_from": "Alexandria"}], "energy_above_that_mixture_meV_per_atom": -2}, "notes_on_the_results": {"notes": ["The states at the Fermi level are averaged over about 0.1 eV. Its bands overlap so little that this average may be what gives it most of them, so they and the Sommerfeld coefficient are only rough.", "Another state ties with parallel spins, which are shown by convention.", "Through its 6 S, U shares edges with 3 U and 3 Pu. Through its 6 S, Pu shares edges with 6 U. That count leaves out Rb.", "The magnetic order is undecided, since the lowest states are too close to rank with confidence.", "The gap depends on the order: in r²SCAN+rVV10 and on the same k-points, another state, with opposed spins and no net moment, has a gap of 0.29 eV.", "Any gap is under 0.05 eV, as the valence and conduction bands touch or nearly do. r²SCAN puts the filled 5f levels of uranium and plutonium too high and the empty ones too low, which can close a gap, and then makes its magnetic order unreliable.", "With spin–orbit coupling it has no gap, as the valence and conduction bands, of both spins together, overlap by at least 0.05 eV. Without it there is none, as they touch."]}, "run_times": {"relaxation_and_ground_state": ["The learned potential PET-OMat, first guess at the structure, which DFT may not use (12 atoms): 7 s on 4 vCPUs (Intel Xeon).", "r²SCAN+rVV10 single point (12 atoms, 30 k-points, spin-polarised): 4.3 min on 4 vCPUs (Intel Xeon).", "r²SCAN+rVV10 single point, 19 runs (spin-polarised): from 99 s (12 atoms, 180 k-points, light settings) to 34 min (24 atoms, 90 k-points, light settings) on 16 vCPUs (Intel Xeon), summing to 2.8 h.", "r²SCAN+rVV10 single point, 4 runs (spin-polarised): from 12 min (24 atoms, 144 k-points) to 62 min (48 atoms, 48 k-points, light settings) on 32 vCPUs, summing to 2.3 h.", "r²SCAN+rVV10 relaxation, 3 runs (spin-polarised): from 4.8 min (24 atoms, 54 k-points, 3 steps) to 8.7 min (24 atoms, 144 k-points, 3 steps) on 16 vCPUs (Intel Xeon), summing to 20 min.", "r²SCAN+rVV10 relaxation, 4 runs (24 atoms, spin-polarised): from 9.1 min (30 k-points, 2 steps) to 1.9 h (144 k-points, 4 steps) on 32 vCPUs, summing to 2.5 h.", "r²SCAN+rVV10 relaxation, with its SCF unconverged, 4 runs (24 atoms, spin-polarised): from 3.0 min (30 k-points) to 10 min (144 k-points) on 16 vCPUs (Intel Xeon), summing to 29 min.", "r²SCAN+rVV10 single point, with its SCF unconverged, 3 runs (24 atoms, 144 k-points, spin-polarised): 6.2 to 14 min each on 16 vCPUs, summing to 31 min.", "r²SCAN+rVV10 single point with band energies, 5 runs (12 atoms, 288 k-points, spin-polarised): from 2.2 min (bands at 19 k-points) to 6.7 min (bands at 216 k-points) on 16 vCPUs, summing to 26 min.", "r²SCAN+rVV10 single point with density of states (12 atoms, 4×4×4 k-mesh, 8×8×8 k-mesh for the density of states, spin-polarised): 1.8 min on 16 vCPUs (Intel Xeon).", "r²SCAN+rVV10+SOC single point with density of states (12 atoms, 4×4×4 k-mesh, 8×8×8 k-mesh for the density of states): 11 min on 16 vCPUs (Intel Xeon).", "r²SCAN+rVV10+SOC single point with band energies (12 atoms, 4×4×4 k-mesh, bands at 16 k-points): 11 min on 16 vCPUs (Intel Xeon).", "Together these used 235 vCPU-hours."]}}